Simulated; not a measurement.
{"formula": "Ti5Al2C3", "space_group": "R-3m", "property": "surface energy and work function", "of": {"face": "(1 0 -1 1)", "termination": "half a plane of Ti, with Al at 0.25 Å, Ti at 0.50 Å and Ti at 0.75 Å beneath it as cut"}, "method": {"name": "r²SCAN on a slab", "program": "dft", "known_error": "In our r²SCAN tests, work functions were 0.2 eV too low on average and up to 0.7 (37 faces of 16 crystals), and five elements' mean surface energies within 21% of measurement; compounds' are untested."}, "notes": ["The surface stress is rough: in our test on one face of a metal, it went from 0.8 to 1.9 N/m with the mesh and the thickness.", "The cut leaves half of one plane on each side, and a face that ends in a whole plane can have very different values.", "The cut breaks 32.2 Ti–Ti (2.89 to 3.06 Å), 16.1 Ti–Al (2.88 to 2.90 Å), 14.1 Ti–C (2.07 to 2.19 Å) and 8.1 Al–Al (3.06 Å) bonds per nm², for the two new faces together.", "The slab is bare and stoichiometric. A learned potential (PET-OMat) chose its cut and starting positions, from which r²SCAN relaxed it. A reconstruction may have been missed, and no other thickness was tried."], "caution": "Some of these results are doubtful; see the notes after them.", "values": {"surface_energy_J_per_m2": 2.98, "work_function_eV": 3.58, "tensile_surface_stress_averaged_over_directions_N_per_m": 2.0, "outer_atoms_move_out_from_slab_middle_A": {"Ti": -0.16}}, "structure": {"cell": {"a": 3.064, "c": 48.531}, "sites": [["Ti", "3a", 0, 0, 0], ["Ti", "6c", 0, 0, 0.1903], ["Ti", "6c", 0, 0, 0.2845], ["Al", "6c", 0, 0, 0.0961], ["C", "3b", 0, 0, 0.5], ["C", "6c", 0, 0, 0.36]], "relaxed_in": "r²SCAN", "starting_structure": "a calculated one from the Materials Project", "slab": {"atoms": 80, "thickness_A": 10.6, "surface_cell": {"a": 6.13, "b": 16.27, "gamma": 95.4}}}, "ground_state": {"method": "r²SCAN", "program": "dft", "energy_above_hull_meV_per_atom": 0, "magnetic_order": "none"}, "notes_on_the_results": {"notes": ["Relaxing moves Al atoms by up to 1.7 Å, so the values are of a face that has rearranged, and may no longer end as it was cut.", "Another cut of this face gives 2.88 J/m², as the mean of its two sides."]}, "run_times": {"this_property": ["The learned potential PET-OMat, first guess at the structure, which DFT may not use (10 atoms): 7 s on 4 vCPUs (AMD EPYC).", "The learned potential PET-OMat, screening and relaxations of candidate slabs, 3 runs (at most 112 atoms): from 96 s (1 face) to 5.2 min (14 faces) on 16 vCPUs, summing to 8.6 min.", "r²SCAN relaxation in a fixed cell, 6 runs (cell with vacuum): from 9 s (10 atoms, 144 k-points, 4 steps) to 20 min (80 atoms, 18 k-points, 6 steps) on 16 vCPUs, summing to 47 min.", "r²SCAN single point, 2 runs (10 atoms, 324 k-points, cell with vacuum): 12 to 13 s each on 4 vCPUs (AMD EPYC).", "r²SCAN single point, 9 runs: from 11 s (10 atoms, 1,620 k-points) to 8.4 min (80 atoms, 36 k-points, cell with vacuum) on 16 vCPUs, summing to 20 min.", "Together these used 20 vCPU-hours.", "These runs were for 6 cuts of its faces together."]}}